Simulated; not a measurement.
{"material": "TiC on AlGaAs₂(110)", "family": "semiconductors under one contact", "design": {"semiconductor": "AlGaAs2", "face": "(110)", "contact": "TiC"}, "name": "TiC on AlGaAs₂(110)", "semiconductor": "AlGaAs2", "semiconductor_face": "(110)", "contact": "TiC", "contact_structure": "rock salt", "contact_space_group": "Fm-3m", "spin": "none, so any magnetic order is left out", "terminating_element": null, "segregated_element": null, "method": "Periodic cells of alternating semiconductor and contact, each with two interfaces and its own orientation of the contact, which takes the strain. The learned potential PET-MAD chose each cell's endings and arrangement. Our DFT code then relaxed all but the semiconductor's middle in r²SCAN (PAW, 480 eV). A barrier joins r²SCAN's Fermi level to the bulk's HSE06 band edges through the electrostatic potential in that middle, with spin–orbit coupling in the valence edge. It and the interface energy are means of the cell's two interfaces. The interface energy is against the bulk semiconductor and the strained contact, whose strain energy is the learned potential's, at the chemical potentials given, which are in the middle of any range that is left free, and against the pure element for any added atoms. That with no reservoir has each cell at the potentials that favour it least, of those that the two crystals allow with the difference between the two mixed elements held as given. A relaxation has settled once its forces are under 0.12 eV/Å and the next step promises under 0.03 eV, or once they are under 0.35 eV/Å and two steps have gained under 0.03 eV.", "check_against_measurements": {"summary": "The calculated electron barriers were compared with 84 published values, for cleanly laid metals and a few silicides on 16 semiconductors, and their difference between two semiconductors under one contact was 0.42 eV off (root mean square), or 0.38 eV without two partly finished cases. Diamond, SiC, GaN and ZnO were then set aside, as their barriers had been 0.6 to 1.2 eV off in separate checks of changing the contact, and on the other eleven it was 0.30 eV off, against 0.58 eV for predicting none, with barriers that were 0.16 eV too low on average, and nearly 0.4 eV on ZnS, ZnTe and CdTe. The difference between two contacts on one III–V crystal was worse than predicting none, and so was that between two nitrides or other such compounds on Si or Ge. On Ge, counting a later comparison, six of the seven contacts that were calculated under 0.35 eV measure 0.49 to 0.60. The ordered alloys, InAs, GaSb, AlSb, AlP, BP, BAs, BeTe, CdSe, the polar faces of CdS, compound contacts on any of these but Si and Ge, hole barriers, interface energies and the effect of changing the face are unchecked.", "properties": {"electron barrier": {"bar": "missed, with an error in a change of 0.42 eV, against a bar of 0.40 and 1.50 for predicting no change, once two partly finished cases are counted", "least_change_taken_as_resolved": "0.45 eV"}}, "failed": {"a barrier's change between two contacts on one III–V crystal": "an error in a change of 0.22 eV, against a bar of 0.40 and 0.17 for predicting no change", "a barrier's change between two nitrides or other such compounds on Si or Ge": "an error in a change of 0.36 eV, against a bar of 0.40 and 0.26 for predicting no change"}}, "notes": ["arsenic's chemical potential is against its layers as r²SCAN relaxed them, which lie much further apart than in grey arsenic", "every interface is clean and at 0 K; the search lets the outer 3 to 4 Å of each crystal mix, which for a reactive metal can take up most or all of the contact, as that may be only 11 Å thick", "the search is short and can miss the lowest arrangement, and the barriers have no image lowering or band bending", "the k-mesh is shifted to leave out the zone's centre, so states at a band's very edge aren't sampled; a negative barrier means that the Fermi level lies in the band, and its size is rough", "VASP supplied the band edges' small steps from the k-mesh to the true extrema, and the spin–orbit shift", "the two mixed elements' chemical potentials differ as the energies of formation of AlAs and GaAs do, or as nearly as the contact allows", "AlGaAs₂ is an ordered crystal, which stands for the alloy with equal parts", "a parent compound's calculated gap is 0.2 to 0.4 eV too narrow, so this crystal's is probably narrower than the real alloy's"], "caution": "Some of these results are doubtful; see the notes after them.", "electron_barrier_eV": 0.7, "hole_barrier_eV": 1.04, "hse06_band_gap_eV": 1.74, "interface_energy_J_per_m2": 0.42, "interface_energy_with_no_reservoir_J_per_m2": 1.58, "values_are": "means over the cells", "cells_without_a_result": 0, "barrier_standard_error_eV": 0.1, "barrier_standard_error_is": "from the 0.14 eV by which such a contact's cells usually scatter", "chemical_potentials_against_the_elements_eV": {"Al": -0.79, "Ga": -0.45, "As": -0.45, "Ti": -1.04, "C": -1.04}, "cells": [{"contact_face": "(111)", "contact_strains_percent": [4.2, -2.1], "area_angstrom2": 91.0, "formula": "C55Al28As63Ga31Ti66", "electron_barrier_eV": 0.61, "hole_barrier_eV": 1.12, "interface_energy_J_per_m2": 0.55, "k_mesh": [4, 2, 1], "largest_force_eV_per_angstrom": 0.072, "relaxation_settled": true, "thickest_mixed_layer_angstrom": 0.0, "contact_atoms": 121, "contact_atoms_over_3.6_angstrom_from_the_semiconductors": 79, "structure_from_the_learned_potential": {"lattice_angstrom": [[8.029, 0.0, 0.0], [0.0, 11.333, 0.0], [-2.938, 5.118, 44.906]], "species": ["Ti", "Ti", "Ti", "Ti", "Ti", "Ti", "Ti", "Ti", "Ti", "Ti", "Ti", "C", "C", "C", "C", "C", "C", "C", "C", "C", "C", "C", "Ti", "Ti", "Ti", "Ti", "Ti", "Ti", "Ti", "Ti", "Ti", "Ti", "Ti", "As", "As", "As", "As", "As", "Ga", "Ga", "Ga", "Al", "As", "Al", "As", "Al", "Al", "As", "As", "As", "As", "As", "As", "Ga", "Ga", "Ga", "Ga", "Al", "Al", "Al", "Al", "As", "As", "As", "As", "Ga", "As", "Ga", "As", "Ga", "As", "Ga", "As", "Al", "Al", "Al", "Al", "As", "As", "As", "As", "Ga", "As", "Ga", "As", "Ga", "As", "Ga", "As", "Al", "Al", "Al", "Al", "As", "As", "As", "As", "Ga", "As", "Ga", "As", "Ga", "As", "Ga", "As", "Al", "Al", "Al", "Al", "As", "As", "As", "As", "Ga", "As", "Ga", "As", "Ga", "As", "Ga", "As", "As", "As", "As", "As", "Al", "Al", "Al", "Al", "Ga", "Ga", "As", "As", "Ga", "Ga", "As", "As", "As", "As", "As", "As", "Al", "Al", "Al", "Al", "Ga", "Ga", "Ga", "Ga", "As", "As", "As", "As", "As", "As", "Ti", "Ti", "Ti", "Ti", "Ti", "Ti", "Ti", "Ti", "Ti", "Ti", "Ti", "C", "C", "C", "C", "C", "C", "C", "C", "C", "C", "C", "Ti", "Ti", "Ti", "Ti", "Ti", "Ti", "Ti", "Ti", "Ti", "Ti", "Ti", "C", "C", "C", "C", "C", "C", "C", "C", "C", "C", "C", "Ti", "Ti", "Ti", "Ti", "Ti", "Ti", "Ti", "Ti", "Ti", "Ti", "Ti", "C", "C", "C", "C", "C", "C", "C", "C", "C", "C", "C", "Ti", "Ti", "Ti", "Ti", "Ti", "Ti", "Ti", "Ti", "Ti", "Ti", "Ti", "C", "C", "C", "C", "C", "C", "C", "C", "C", "C", "C"], "cartesian_positions_angstrom": [[4.206, 8.392, -18.684], [1.287, 7.366, -18.667], [2.002, 10.46, -18.667], [6.404, 6.327, -18.667], [4.94, 11.515, -18.665], [3.481, 5.292, -18.654], [7.849, 1.191, -18.645], [7.133, 9.458, -18.649], [2.739, 2.214, -18.64], [5.662, 3.248, -18.639], [0.566, 4.284, -18.636], [6.151, 1.57, -17.326], [4.736, 6.68, -17.323], [0.296, 10.792, -17.322], [3.223, 0.496, -17.308], [2.528, 8.732, -17.304], [7.615, 7.742, -17.296], [1.065, 2.548, -17.275], [5.446, 9.812, -17.285], [6.91, 4.642, -17.282], [1.785, 5.652, -17.279], [3.979, 3.602, -17.249], [3.731, 10.136, -16.355], [2.993, 6.988, -16.3], [5.913, 8.054, -16.304], [7.379, 2.936, -16.263], [0.828, 9.044, -16.241], [5.203, 5.001, -16.229], [0.061, 6.052, -16.226], [1.509, 0.81, -16.211], [4.419, 1.88, -16.205], [6.599, 11.223, -16.2], [2.275, 3.917, -16.194], [0.132, 10.541, -14.374], [2.44, 2.05, -14.243], [6.078, 2.21, -14.241], [6.087, 6.638, -14.171], [1.646, 7.196, -14.167], [4.324, 11.45, -14.151], [3.649, 5.438, -14.08], [0.085, 4.785, -14.024], [5.993, 8.312, -12.227], [4.053, 9.894, -12.203], [1.978, 8.498, -12.106], [7.963, 9.812, -12.064], [5.973, 2.942, -11.939], [2.113, 2.809, -11.933], [3.972, 4.362, -11.903], [0.064, 4.118, -11.762], [6.04, 7.12, -10.067], [5.96, 1.385, -10.064], [2.043, 1.295, -10.051], [2.038, 7.162, -10.042], [7.984, 11.344, -10.073], [4.035, 11.202, -10.058], [0.04, 5.742, -9.955], [4.024, 5.739, -9.931], [2.01, 2.794, -8.053], [6.019, 2.819, -8.037], [6.037, 8.5, -8.028], [1.997, 8.524, -8.009], [8.019, 9.926, -8.054], [0.009, 4.232, -8.025], [4.01, 4.229, -8.016], [4.025, 9.877, -8.012], [8.029, 0.0, -6.022], [6.022, 7.089, -6.022], [8.029, 5.667, -6.022], [6.022, 1.422, -6.022], [4.015, 0.0, -6.022], [2.007, 7.089, -6.022], [4.015, 5.667, -6.022], [2.007, 1.422, -6.022], [6.022, 8.5, -4.015], [6.022, 2.833, -4.015], [2.007, 8.5, -4.015], [2.007, 2.833, -4.015], [8.029, 9.911, -4.015], [8.029, 4.245, -4.015], [4.015, 9.911, -4.015], [4.015, 4.245, -4.015], [8.029, 0.0, -2.007], [6.022, 7.089, -2.007], [8.029, 5.667, -2.007], [6.022, 1.422, -2.007], [4.015, 0.0, -2.007], [2.007, 7.089, -2.007], [4.015, 5.667, -2.007], [2.007, 1.422, -2.007], [6.022, 8.5, 0.0], [6.022, 2.833, 0.0], [2.007, 8.5, 0.0], [2.007, 2.833, 0.0], [8.029, 9.911, 0.0], [8.029, 4.245, 0.0], [4.015, 9.911, 0.0], [4.015, 4.245, 0.0], [8.029, 0.0, 2.007], [6.022, 7.089, 2.007], [8.029, 5.667, 2.007], [6.022, 1.422, 2.007], [4.015, 0.0, 2.007], [2.007, 7.089, 2.007], [4.015, 5.667, 2.007], [2.007, 1.422, 2.007], [6.022, 8.5, 4.015], [6.022, 2.833, 4.015], [2.007, 8.5, 4.015], [2.007, 2.833, 4.015], [8.029, 9.911, 4.015], [8.029, 4.245, 4.015], [4.015, 9.911, 4.015], [4.015, 4.245, 4.015], [8.029, 0.0, 6.022], [6.022, 7.089, 6.022], [8.029, 5.667, 6.022], [6.022, 1.422, 6.022], [4.015, 0.0, 6.022], [2.007, 7.089, 6.022], [4.015, 5.667, 6.022], [2.007, 1.422, 6.022], [0.002, 9.801, 7.969], [3.99, 9.84, 7.984], [4.03, 4.283, 8.055], [8.021, 4.33, 8.076], [1.991, 2.909, 7.993], [6.043, 2.882, 7.998], [6.0, 8.438, 8.083], [2.01, 8.41, 8.078], [3.971, 11.405, 9.828], [0.029, 11.289, 9.862], [6.045, 1.308, 9.861], [1.95, 1.413, 9.916], [4.047, 5.64, 10.126], [7.97, 5.726, 10.144], [2.035, 7.052, 10.194], [5.983, 7.166, 10.249], [4.012, 3.869, 11.865], [4.011, 10.249, 11.921], [7.871, 4.032, 11.926], [0.132, 10.01, 11.928], [6.013, 2.49, 11.941], [1.886, 2.712, 11.963], [2.162, 8.679, 12.041], [6.01, 8.853, 12.14], [0.235, 10.981, 14.168], [3.921, 11.254, 14.196], [3.945, 4.291, 14.224], [7.403, 4.486, 14.262], [6.228, 1.395, 14.245], [1.798, 1.963, 14.331], [5.523, 6.271, 14.4], [1.794, 5.606, 14.426], [2.472, 8.272, 14.449], [6.007, 9.193, 14.585], [7.627, 2.523, 16.33], [3.987, 9.664, 16.365], [3.244, 6.632, 16.374], [4.698, 1.518, 16.379], [1.816, 0.448, 16.376], [2.509, 3.58, 16.392], [6.87, 10.761, 16.411], [1.033, 8.75, 16.449], [5.477, 4.624, 16.455], [0.329, 5.608, 16.51], [6.177, 7.638, 16.522], [0.088, 0.819, 17.42], [5.158, 11.119, 17.433], [5.929, 2.847, 17.443], [2.268, 10.058, 17.46], [0.807, 3.884, 17.468], [2.993, 1.841, 17.457], [3.73, 4.926, 17.479], [4.452, 7.996, 17.483], [1.545, 7.011, 17.497], [7.366, 9.074, 17.54], [6.647, 5.934, 17.585], [1.305, 2.181, 18.8], [6.417, 1.162, 18.806], [3.492, 11.458, 18.806], [4.224, 3.209, 18.816], [0.572, 10.437, 18.824], [2.763, 8.366, 18.834], [2.049, 5.277, 18.846], [5.68, 9.416, 18.844], [7.152, 4.232, 18.848], [4.942, 6.294, 18.855], [7.881, 7.349, 18.871], [5.429, 4.576, 20.04], [2.514, 3.55, 20.026], [7.62, 2.514, 20.024], [6.157, 7.684, 20.048], [3.234, 6.645, 20.044], [0.327, 5.612, 20.048], [6.889, 10.775, 20.027], [3.965, 9.744, 20.03], [1.055, 8.717, 20.045], [4.702, 1.493, 20.017], [1.782, 0.468, 20.02], [4.457, 8.028, 21.302], [1.536, 6.993, 21.31], [6.647, 5.964, 21.308], [5.184, 11.121, 21.293], [2.265, 10.088, 21.296], [7.374, 9.059, 21.306], [5.914, 2.867, 21.294], [2.995, 1.84, 21.288], [0.076, 0.812, 21.289], [3.727, 4.927, 21.304], [0.81, 3.9, 21.297], [4.937, 6.307, 22.547], [2.018, 5.274, 22.547], [7.128, 4.243, 22.543], [5.668, 9.4, 22.547], [2.748, 8.369, 22.548], [7.856, 7.338, 22.551], [6.398, 1.152, 22.539], [3.479, 11.458, 22.54], [0.558, 10.429, 22.543], [4.208, 3.212, 22.541], [1.288, 2.182, 22.536], [3.96, 9.739, 23.788], [1.039, 8.711, 23.791], [6.147, 7.683, 23.795], [4.686, 1.5, 23.783], [1.77, 0.468, 23.778], [6.881, 10.772, 23.785], [5.418, 4.592, 23.783], [2.497, 3.558, 23.784], [7.607, 2.529, 23.777], [3.229, 6.656, 23.786], [0.307, 5.619, 23.788], [4.444, 8.03, 25.06], [1.52, 7.0, 25.054], [6.632, 5.967, 25.056], [5.182, 11.113, 25.054], [2.255, 10.086, 25.053], [7.366, 9.054, 25.063], [5.904, 2.872, 25.05], [2.987, 1.842, 25.048], [0.066, 0.808, 25.051], [3.713, 4.94, 25.051], [0.795, 3.903, 25.049]]}, "structure_relaxed_in_r2scan": {"lattice_angstrom": [[8.029, 0.0, 0.0], [0.0, 11.333, 0.0], [-2.897, 5.131, 44.822]], "species": ["Ti", "Ti", "Ti", "Ti", "Ti", "Ti", "Ti", "Ti", "Ti", "Ti", "Ti", "C", "C", "C", "C", "C", "C", "C", "C", "C", "C", "C", "Ti", "Ti", "Ti", "Ti", "Ti", "Ti", "Ti", "Ti", "Ti", "Ti", "Ti", "As", "As", "As", "As", "As", "Ga", "Ga", "Ga", "Al", "As", "Al", "As", "Al", "Al", "As", "As", "As", "As", "As", "As", "Ga", "Ga", "Ga", "Ga", "Al", "Al", "Al", "Al", "As", "As", "As", "As", "Ga", "As", "Ga", "As", "Ga", "As", "Ga", "As", "Al", "Al", "Al", "Al", "As", "As", "As", "As", "Ga", "As", "Ga", "As", "Ga", "As", "Ga", "As", "Al", "Al", "Al", "Al", "As", "As", "As", "As", "Ga", "As", "Ga", "As", "Ga", "As", "Ga", "As", "Al", "Al", "Al", "Al", "As", "As", "As", "As", "Ga", "As", "Ga", "As", "Ga", "As", "Ga", "As", "As", "As", "As", "As", "Al", "Al", "Al", "Al", "Ga", "Ga", "As", "As", "Ga", "Ga", "As", "As", "As", "As", "As", "As", "Al", "Al", "Al", "Al", "Ga", "Ga", "Ga", "Ga", "As", "As", "As", "As", "As", "As", "Ti", "Ti", "Ti", "Ti", "Ti", "Ti", "Ti", "Ti", "Ti", "Ti", "Ti", "C", "C", "C", "C", "C", "C", "C", "C", "C", "C", "C", "Ti", "Ti", "Ti", "Ti", "Ti", "Ti", "Ti", "Ti", "Ti", "Ti", "Ti", "C", "C", "C", "C", "C", "C", "C", "C", "C", "C", "C", "Ti", "Ti", "Ti", "Ti", "Ti", "Ti", "Ti", "Ti", "Ti", "Ti", "Ti", "C", "C", "C", "C", "C", "C", "C", "C", "C", "C", "C", "Ti", "Ti", "Ti", "Ti", "Ti", "Ti", "Ti", "Ti", "Ti", "Ti", "Ti", "C", "C", "C", "C", "C", "C", "C", "C", "C", "C", "C"], "cartesian_positions_angstrom": [[4.169, 8.422, -18.694], [1.251, 7.382, -18.668], [1.965, 10.485, -18.672], [6.361, 6.367, -18.664], [4.902, 11.536, -18.668], [3.439, 5.317, -18.655], [7.811, 1.208, -18.648], [7.104, 9.471, -18.661], [2.696, 2.238, -18.648], [5.618, 3.264, -18.646], [0.517, 4.309, -18.651], [6.113, 1.587, -17.314], [4.701, 6.702, -17.308], [0.265, 10.82, -17.313], [3.182, 0.512, -17.294], [2.483, 8.744, -17.315], [7.575, 7.772, -17.272], [1.024, 2.578, -17.294], [5.392, 9.837, -17.307], [6.868, 4.656, -17.263], [1.751, 5.703, -17.264], [3.934, 3.623, -17.239], [3.684, 10.139, -16.336], [2.974, 7.038, -16.288], [5.847, 8.108, -16.286], [7.335, 2.933, -16.263], [0.787, 9.084, -16.257], [5.165, 5.025, -16.217], [0.006, 6.067, -16.208], [1.475, 0.847, -16.219], [4.371, 1.889, -16.196], [6.581, 11.215, -16.227], [2.211, 3.94, -16.214], [0.1, 10.577, -14.34], [2.331, 2.198, -14.292], [6.046, 2.178, -14.229], [6.037, 6.642, -14.191], [1.612, 7.25, -14.185], [4.706, 11.229, -14.192], [3.564, 5.428, -14.071], [0.207, 4.62, -14.103], [5.991, 8.278, -12.251], [4.098, 9.895, -12.166], [2.01, 8.523, -12.137], [7.968, 9.805, -12.056], [5.947, 2.958, -11.946], [2.09, 2.8, -11.94], [3.941, 4.368, -11.889], [0.045, 4.119, -11.775], [6.042, 7.117, -10.06], [5.954, 1.402, -10.053], [2.042, 1.293, -10.042], [2.038, 7.178, -10.052], [7.976, 11.351, -10.088], [4.042, 11.202, -10.052], [0.044, 5.749, -9.981], [4.017, 5.75, -9.929], [2.011, 2.798, -8.059], [6.024, 2.831, -8.039], [6.04, 8.503, -8.034], [1.994, 8.531, -8.019], [8.018, 9.941, -8.051], [0.015, 4.247, -8.029], [4.009, 4.238, -8.008], [4.028, 9.884, -8.0], [8.029, 0.0, -6.022], [6.022, 7.089, -6.022], [8.029, 5.667, -6.022], [6.022, 1.422, -6.022], [4.015, 0.0, -6.022], [2.007, 7.089, -6.022], [4.015, 5.667, -6.022], [2.007, 1.422, -6.022], [6.022, 8.5, -4.015], [6.022, 2.833, -4.015], [2.007, 8.5, -4.015], [2.007, 2.833, -4.015], [8.029, 9.911, -4.015], [8.029, 4.245, -4.015], [4.015, 9.911, -4.015], [4.015, 4.245, -4.015], [8.029, 0.0, -2.007], [6.022, 7.089, -2.007], [8.029, 5.667, -2.007], [6.022, 1.422, -2.007], [4.015, 0.0, -2.007], [2.007, 7.089, -2.007], [4.015, 5.667, -2.007], [2.007, 1.422, -2.007], [6.022, 8.5, 0.0], [6.022, 2.833, 0.0], [2.007, 8.5, 0.0], [2.007, 2.833, 0.0], [8.029, 9.911, 0.0], [8.029, 4.245, 0.0], [4.015, 9.911, 0.0], [4.015, 4.245, 0.0], [8.029, 0.0, 2.007], [6.022, 7.089, 2.007], [8.029, 5.667, 2.007], [6.022, 1.422, 2.007], [4.015, 0.0, 2.007], [2.007, 7.089, 2.007], [4.015, 5.667, 2.007], [2.007, 1.422, 2.007], [6.022, 8.5, 4.015], [6.022, 2.833, 4.015], [2.007, 8.5, 4.015], [2.007, 2.833, 4.015], [8.029, 9.911, 4.015], [8.029, 4.245, 4.015], [4.015, 9.911, 4.015], [4.015, 4.245, 4.015], [8.029, 0.0, 6.022], [6.022, 7.089, 6.022], [8.029, 5.667, 6.022], [6.022, 1.422, 6.022], [4.015, 0.0, 6.022], [2.007, 7.089, 6.022], [4.015, 5.667, 6.022], [2.007, 1.422, 6.022], [0.01, 9.811, 7.97], [3.996, 9.844, 7.971], [4.032, 4.287, 8.053], [8.025, 4.339, 8.072], [1.992, 2.909, 8.001], [6.049, 2.886, 8.003], [6.008, 8.446, 8.084], [2.015, 8.413, 8.086], [3.978, 11.402, 9.818], [0.037, 11.281, 9.883], [6.055, 1.304, 9.851], [1.961, 1.411, 9.915], [4.053, 5.642, 10.131], [7.977, 5.735, 10.144], [2.041, 7.059, 10.201], [5.985, 7.174, 10.241], [4.039, 3.884, 11.872], [4.008, 10.244, 11.905], [7.901, 4.032, 11.912], [0.115, 9.989, 11.942], [6.034, 2.491, 11.936], [1.912, 2.714, 11.972], [2.157, 8.674, 12.076], [5.994, 8.828, 12.167], [0.236, 10.931, 14.204], [3.865, 11.202, 14.214], [4.042, 4.25, 14.245], [7.506, 4.339, 14.288], [6.246, 1.493, 14.263], [1.816, 1.948, 14.33], [5.756, 6.268, 14.368], [1.88, 5.562, 14.441], [2.499, 8.384, 14.494], [5.91, 9.247, 14.604], [7.612, 2.545, 16.364], [3.966, 9.708, 16.394], [3.199, 6.672, 16.412], [4.679, 1.542, 16.365], [1.794, 0.47, 16.381], [2.492, 3.61, 16.382], [6.857, 10.784, 16.424], [1.015, 8.78, 16.466], [5.455, 4.65, 16.449], [0.293, 5.66, 16.461], [6.17, 7.675, 16.54], [0.074, 0.846, 17.444], [5.146, 11.154, 17.452], [5.898, 2.875, 17.441], [2.233, 10.085, 17.462], [0.786, 3.93, 17.455], [2.967, 1.867, 17.451], [3.713, 4.958, 17.48], [4.435, 8.032, 17.493], [1.514, 7.038, 17.495], [7.337, 9.103, 17.543], [6.616, 5.958, 17.575], [1.282, 2.2, 18.822], [6.39, 1.192, 18.822], [3.477, 11.493, 18.826], [4.195, 3.242, 18.828], [0.544, 10.464, 18.848], [2.739, 8.389, 18.858], [2.013, 5.303, 18.85], [5.653, 9.443, 18.858], [7.13, 4.268, 18.851], [4.928, 6.321, 18.873], [7.854, 7.376, 18.884], [5.408, 4.608, 20.017], [2.492, 3.582, 19.997], [7.599, 2.547, 19.998], [6.139, 7.713, 20.03], [3.213, 6.679, 20.02], [0.304, 5.642, 20.019], [6.869, 10.81, 20.007], [3.942, 9.772, 20.009], [1.034, 8.749, 20.024], [4.678, 1.525, 19.993], [1.763, 0.503, 19.996], [4.44, 8.06, 21.289], [1.522, 7.022, 21.296], [6.632, 5.995, 21.295], [5.168, 11.151, 21.281], [2.248, 10.118, 21.28], [7.358, 9.088, 21.294], [5.901, 2.903, 21.274], [2.98, 1.872, 21.276], [0.058, 0.842, 21.277], [3.711, 4.957, 21.285], [0.794, 3.929, 21.28], [4.923, 6.338, 22.51], [2.005, 5.31, 22.505], [7.115, 4.275, 22.501], [5.653, 9.435, 22.508], [2.734, 8.401, 22.511], [7.844, 7.372, 22.511], [6.385, 1.186, 22.501], [3.466, 11.492, 22.5], [0.545, 10.462, 22.507], [4.195, 3.245, 22.499], [1.276, 2.216, 22.494], [3.948, 9.773, 23.73], [1.03, 8.746, 23.733], [6.137, 7.715, 23.738], [4.683, 1.535, 23.722], [1.76, 0.498, 23.721], [6.872, 10.805, 23.727], [5.41, 4.626, 23.723], [2.495, 3.597, 23.726], [7.6, 2.564, 23.718], [3.224, 6.691, 23.729], [0.302, 5.653, 23.732], [4.439, 8.067, 25.004], [1.517, 7.037, 25.005], [6.63, 6.002, 24.999], [5.174, 11.15, 25.004], [2.251, 10.123, 25.005], [7.36, 9.092, 25.009], [5.898, 2.906, 24.991], [2.982, 1.878, 24.992], [0.062, 0.844, 24.996], [3.707, 4.974, 24.992], [0.789, 3.939, 24.982]]}}, {"contact_face": "(111)", "contact_strains_percent": [6.9, -1.6], "area_angstrom2": 68.3, "formula": "C40Al21As48Ga24Ti48", "electron_barrier_eV": 0.79, "hole_barrier_eV": 0.95, "interface_energy_J_per_m2": 0.29, "rough_electron_barriers_at_the_semiconductors_upper_and_lower_faces_from_the_field_in_its_middle_eV": [0.88, 0.7], "k_mesh": [6, 2, 1], "largest_force_eV_per_angstrom": 0.039, "relaxation_settled": true, "thickest_mixed_layer_angstrom": 0.0, "contact_atoms": 88, "contact_atoms_over_3.6_angstrom_from_the_semiconductors": 58, "structure_from_the_learned_potential": {"lattice_angstrom": [[0.0, 5.667, 0.0], [-12.044, 0.0, 0.0], [1.531, -2.728, 44.755]], "species": ["Ti", "Ti", "Ti", "Ti", "Ti", "Ti", "Ti", "Ti", "C", "C", "C", "C", "C", "C", "C", "C", "Ti", "Ti", "Ti", "Ti", "Ti", "Ti", "Ti", "Ti", "As", "As", "As", "As", "Ga", "Ga", "Ga", "Al", "Al", "Al", "As", "As", "As", "As", "As", "As", "Ga", "Ga", "Ga", "Al", "Al", "Al", "As", "As", "As", "Ga", "As", "Ga", "As", "Ga", "As", "Al", "Al", "Al", "As", "As", "As", "Ga", "As", "Ga", "As", "Ga", "As", "Al", "Al", "Al", "As", "As", "As", "Ga", "As", "Ga", "As", "Ga", "As", "Al", "Al", "Al", "As", "As", "As", "Ga", "As", "Ga", "As", "Ga", "As", "As", "As", "As", "Al", "Al", "Al", "Ga", "Ga", "Ga", "As", "As", "As", "As", "As", "As", "Al", "Al", "Al", "Ga", "Ga", "Ga", "As", "As", "As", "As", "As", "Ti", "Ti", "Ti", "Ti", "Ti", "Ti", "Ti", "Ti", "C", "C", "C", "C", "C", "C", "C", "C", "Ti", "Ti", "Ti", "Ti", "Ti", "Ti", "Ti", "Ti", "C", "C", "C", "C", "C", "C", "C", "C", "Ti", "Ti", "Ti", "Ti", "Ti", "Ti", "Ti", "Ti", "C", "C", "C", "C", "C", "C", "C", "C", "Ti", "Ti", "Ti", "Ti", "Ti", "Ti", "Ti", "Ti", "C", "C", "C", "C", "C", "C", "C", "C"], "cartesian_positions_angstrom": [[-7.553, 1.759, -18.737], [-4.543, 1.762, -18.736], [-6.047, 4.604, -18.73], [-9.067, 4.61, -18.703], [-3.028, 4.611, -18.7], [-10.567, 1.779, -18.691], [-1.529, 1.782, -18.69], [-0.026, 4.616, -18.664], [-6.044, 2.66, -17.409], [-7.548, 5.51, -17.401], [-4.548, 5.512, -17.395], [-9.066, 2.696, -17.35], [-3.03, 2.702, -17.344], [-10.561, 5.523, -17.302], [-1.535, 5.524, -17.298], [-0.026, 2.725, -17.291], [-7.541, 3.594, -16.382], [-4.554, 3.603, -16.373], [-6.052, 0.788, -16.346], [-9.015, 0.818, -16.326], [-3.079, 0.826, -16.325], [-0.023, 0.855, -16.266], [-10.549, 3.632, -16.264], [-1.543, 3.635, -16.259], [-7.372, 1.873, -14.321], [-4.764, 1.877, -14.322], [-10.381, 1.634, -14.259], [-1.706, 1.598, -14.244], [-8.254, 5.021, -14.206], [-3.747, 5.052, -14.191], [0.004, 5.119, -14.098], [-6.008, 2.787, -12.168], [-10.067, 2.772, -12.049], [-1.969, 2.773, -12.046], [-8.053, 4.201, -11.952], [-3.972, 4.211, -11.947], [0.005, 4.206, -11.894], [-6.016, 1.399, -10.125], [-10.038, 1.399, -10.033], [-1.995, 1.403, -10.028], [-8.033, 5.672, -10.012], [-4.0, 5.676, -10.004], [0.004, 5.678, -9.945], [-6.021, 2.806, -8.066], [-10.023, 2.832, -8.026], [-2.017, 2.835, -8.023], [-8.015, 4.234, -8.026], [-4.026, 4.234, -8.024], [0.002, 4.218, -8.0], [-8.029, 0.0, -6.022], [-10.037, 1.422, -6.022], [-4.015, 0.0, -6.022], [-6.022, 1.422, -6.022], [0.0, 0.0, -6.022], [-2.007, 1.422, -6.022], [-10.037, 2.833, -4.015], [-6.022, 2.833, -4.015], [-2.007, 2.833, -4.015], [-8.029, 4.245, -4.015], [-4.015, 4.245, -4.015], [0.0, 4.245, -4.015], [-8.029, 0.0, -2.007], [-10.037, 1.422, -2.007], [-4.015, 0.0, -2.007], [-6.022, 1.422, -2.007], [0.0, 0.0, -2.007], [-2.007, 1.422, -2.007], [-10.037, 2.833, 0.0], [-6.022, 2.833, 0.0], [-2.007, 2.833, 0.0], [-8.029, 4.245, 0.0], [-4.015, 4.245, 0.0], [0.0, 4.245, 0.0], [-8.029, 0.0, 2.007], [-10.037, 1.422, 2.007], [-4.015, 0.0, 2.007], [-6.022, 1.422, 2.007], [0.0, 0.0, 2.007], [-2.007, 1.422, 2.007], [-10.037, 2.833, 4.015], [-6.022, 2.833, 4.015], [-2.007, 2.833, 4.015], [-8.029, 4.245, 4.015], [-4.015, 4.245, 4.015], [0.0, 4.245, 4.015], [-8.029, 0.0, 6.022], [-10.037, 1.422, 6.022], [-4.015, 0.0, 6.022], [-6.022, 1.422, 6.022], [0.0, 0.0, 6.022], [-2.007, 1.422, 6.022], [-0.003, 4.194, 7.971], [-7.996, 4.252, 8.041], [-4.054, 4.252, 8.041], [-2.046, 2.851, 8.007], [-10.003, 2.851, 8.008], [-6.025, 2.779, 8.116], [-12.048, 5.678, 9.882], [-8.003, 5.695, 10.044], [-4.049, 5.696, 10.043], [-2.0, 1.373, 9.963], [-10.05, 1.372, 9.963], [-6.025, 1.476, 10.263], [-12.048, 4.265, 11.856], [-8.175, 4.146, 11.922], [-3.877, 4.149, 11.922], [-1.905, 2.769, 11.924], [-10.149, 2.767, 11.926], [-6.027, 2.89, 12.461], [-8.736, 5.018, 14.117], [-3.314, 5.024, 14.114], [-0.007, 5.054, 14.126], [-1.491, 1.811, 14.214], [-10.564, 1.808, 14.215], [-4.443, 1.782, 14.314], [-7.618, 1.781, 14.314], [-6.028, 4.646, 14.501], [-12.047, 2.89, 16.237], [-10.504, 5.715, 16.271], [-1.547, 5.715, 16.271], [-3.024, 2.864, 16.274], [-9.028, 2.864, 16.276], [-6.026, 2.823, 16.314], [-4.562, 5.69, 16.345], [-7.491, 5.689, 16.346], [-12.048, 0.999, 17.288], [-10.547, 3.821, 17.306], [-1.504, 3.821, 17.305], [-3.012, 0.996, 17.348], [-9.04, 0.996, 17.35], [-4.513, 3.781, 17.375], [-7.539, 3.781, 17.377], [-6.026, 0.961, 17.41], [-12.047, 4.735, 18.663], [-1.503, 1.9, 18.677], [-10.549, 1.899, 18.678], [-3.006, 4.72, 18.693], [-9.046, 4.719, 18.696], [-4.512, 1.897, 18.712], [-7.54, 1.897, 18.713], [-6.026, 4.706, 18.728], [-1.5, 5.681, 19.867], [-12.046, 2.851, 19.865], [-4.512, 5.668, 19.89], [-3.001, 2.845, 19.882], [-7.539, 5.668, 19.892], [-6.025, 2.838, 19.9], [-10.548, 5.68, 19.869], [-9.048, 2.844, 19.885], [-4.513, 3.779, 21.145], [-3.006, 0.942, 21.136], [-7.537, 3.78, 21.149], [-6.026, 0.94, 21.144], [-10.546, 3.78, 21.137], [-9.042, 0.943, 21.142], [-1.5, 3.78, 21.133], [-12.045, 0.946, 21.133], [-3.004, 4.718, 22.37], [-1.499, 1.884, 22.371], [-6.027, 4.716, 22.375], [-4.515, 1.881, 22.371], [-9.042, 4.717, 22.379], [-7.537, 1.881, 22.377], [-12.042, 4.719, 22.374], [-10.543, 1.884, 22.378], [-6.028, 2.82, 23.599], [-4.516, 5.661, 23.596], [-9.042, 2.827, 23.616], [-7.535, 5.661, 23.608], [-12.04, 2.828, 23.614], [-10.541, 5.664, 23.615], [-3.004, 2.821, 23.598], [-1.5, 5.662, 23.604], [-4.515, 3.756, 24.843], [-3.001, 0.923, 24.855], [-7.54, 3.758, 24.866], [-6.03, 0.922, 24.855], [-10.54, 3.761, 24.888], [-9.043, 0.924, 24.882], [-1.493, 3.76, 24.866], [-12.036, 0.925, 24.883]]}, "structure_relaxed_in_r2scan": {"lattice_angstrom": [[0.0, 5.667, 0.0], [-12.044, 0.0, 0.0], [1.529, -2.733, 44.681]], "species": ["Ti", "Ti", "Ti", "Ti", "Ti", "Ti", "Ti", "Ti", "C", "C", "C", "C", "C", "C", "C", "C", "Ti", "Ti", "Ti", "Ti", "Ti", "Ti", "Ti", "Ti", "As", "As", "As", "As", "Ga", "Ga", "Ga", "Al", "Al", "Al", "As", "As", "As", "As", "As", "As", "Ga", "Ga", "Ga", "Al", "Al", "Al", "As", "As", "As", "Ga", "As", "Ga", "As", "Ga", "As", "Al", "Al", "Al", "As", "As", "As", "Ga", "As", "Ga", "As", "Ga", "As", "Al", "Al", "Al", "As", "As", "As", "Ga", "As", "Ga", "As", "Ga", "As", "Al", "Al", "Al", "As", "As", "As", "Ga", "As", "Ga", "As", "Ga", "As", "As", "As", "As", "Al", "Al", "Al", "Ga", "Ga", "Ga", "As", "As", "As", "As", "As", "As", "Al", "Al", "Al", "Ga", "Ga", "Ga", "As", "As", "As", "As", "As", "Ti", "Ti", "Ti", "Ti", "Ti", "Ti", "Ti", "Ti", "C", "C", "C", "C", "C", "C", "C", "C", "Ti", "Ti", "Ti", "Ti", "Ti", "Ti", "Ti", "Ti", "C", "C", "C", "C", "C", "C", "C", "C", "Ti", "Ti", "Ti", "Ti", "Ti", "Ti", "Ti", "Ti", "C", "C", "C", "C", "C", "C", "C", "C", "Ti", "Ti", "Ti", "Ti", "Ti", "Ti", "Ti", "Ti", "C", "C", "C", "C", "C", "C", "C", "C"], "cartesian_positions_angstrom": [[-7.553, 1.732, -18.729], [-4.539, 1.736, -18.73], [-6.045, 4.594, -18.733], [-9.067, 4.601, -18.709], [-3.026, 4.603, -18.71], [-10.563, 1.75, -18.697], [-1.529, 1.754, -18.697], [-0.024, 4.606, -18.682], [-6.045, 2.634, -17.383], [-7.55, 5.498, -17.386], [-4.542, 5.499, -17.381], [-9.064, 2.666, -17.35], [-3.028, 2.67, -17.346], [-10.562, 5.515, -17.308], [-1.531, 5.514, -17.304], [-0.025, 2.719, -17.31], [-7.55, 3.591, -16.384], [-4.542, 3.596, -16.378], [-6.048, 0.758, -16.32], [-9.03, 0.794, -16.294], [-3.062, 0.799, -16.292], [-0.022, 0.852, -16.268], [-10.552, 3.622, -16.29], [-1.54, 3.62, -16.287], [-7.408, 1.88, -14.318], [-4.704, 1.884, -14.32], [-10.399, 1.774, -14.31], [-1.674, 1.745, -14.307], [-7.977, 4.98, -14.212], [-4.047, 4.991, -14.204], [0.02, 5.171, -14.093], [-6.012, 2.732, -12.17], [-10.059, 2.801, -12.063], [-1.975, 2.8, -12.068], [-8.015, 4.19, -11.933], [-4.013, 4.192, -11.93], [0.006, 4.237, -11.895], [-6.016, 1.393, -10.097], [-10.031, 1.414, -10.038], [-2.002, 1.418, -10.038], [-8.029, 5.671, -10.007], [-4.001, 5.673, -10.005], [0.004, 5.7, -9.948], [-6.019, 2.816, -8.063], [-10.026, 2.836, -8.03], [-2.011, 2.838, -8.029], [-8.02, 4.241, -8.018], [-4.018, 4.241, -8.018], [0.003, 4.235, -8.001], [-8.029, 0.0, -6.022], [-10.037, 1.422, -6.022], [-4.015, 0.0, -6.022], [-6.022, 1.422, -6.022], [0.0, 0.0, -6.022], [-2.007, 1.422, -6.022], [-10.037, 2.833, -4.015], [-6.022, 2.833, -4.015], [-2.007, 2.833, -4.015], [-8.029, 4.245, -4.015], [-4.015, 4.245, -4.015], [0.0, 4.245, -4.015], [-8.029, 0.0, -2.007], [-10.037, 1.422, -2.007], [-4.015, 0.0, -2.007], [-6.022, 1.422, -2.007], [0.0, 0.0, -2.007], [-2.007, 1.422, -2.007], [-10.037, 2.833, 0.0], [-6.022, 2.833, 0.0], [-2.007, 2.833, 0.0], [-8.029, 4.245, 0.0], [-4.015, 4.245, 0.0], [0.0, 4.245, 0.0], [-8.029, 0.0, 2.007], [-10.037, 1.422, 2.007], [-4.015, 0.0, 2.007], [-6.022, 1.422, 2.007], [0.0, 0.0, 2.007], [-2.007, 1.422, 2.007], [-10.037, 2.833, 4.015], [-6.022, 2.833, 4.015], [-2.007, 2.833, 4.015], [-8.029, 4.245, 4.015], [-4.015, 4.245, 4.015], [0.0, 4.245, 4.015], [-8.029, 0.0, 6.022], [-10.037, 1.422, 6.022], [-4.015, 0.0, 6.022], [-6.022, 1.422, 6.022], [0.0, 0.0, 6.022], [-2.007, 1.422, 6.022], [-0.0, 4.194, 7.964], [-7.997, 4.254, 8.038], [-4.048, 4.254, 8.038], [-2.041, 2.847, 8.016], [-10.004, 2.847, 8.016], [-6.022, 2.783, 8.12], [-12.045, 5.668, 9.881], [-8.003, 5.692, 10.044], [-4.043, 5.692, 10.044], [-1.995, 1.366, 9.968], [-10.05, 1.366, 9.968], [-6.023, 1.478, 10.269], [-12.045, 4.264, 11.859], [-8.155, 4.144, 11.927], [-3.891, 4.145, 11.927], [-1.903, 2.765, 11.935], [-10.143, 2.764, 11.935], [-6.023, 2.893, 12.495], [-8.767, 4.983, 14.139], [-3.28, 4.981, 14.14], [-0.002, 5.005, 14.158], [-1.492, 1.859, 14.257], [-10.552, 1.857, 14.257], [-4.372, 1.78, 14.32], [-7.675, 1.779, 14.32], [-6.023, 4.698, 14.49], [-12.045, 2.89, 16.247], [-10.507, 5.724, 16.284], [-1.538, 5.725, 16.285], [-3.014, 2.881, 16.287], [-9.031, 2.88, 16.288], [-6.023, 2.879, 16.306], [-4.559, 5.714, 16.362], [-7.488, 5.713, 16.362], [-12.045, 1.012, 17.3], [-10.543, 3.838, 17.322], [-1.503, 3.839, 17.322], [-3.0, 1.012, 17.357], [-9.045, 1.011, 17.359], [-4.513, 3.809, 17.38], [-7.534, 3.808, 17.38], [-6.023, 0.993, 17.408], [-12.044, 4.743, 18.687], [-1.501, 1.916, 18.699], [-10.543, 1.915, 18.7], [-3.006, 4.738, 18.715], [-9.04, 4.739, 18.716], [-4.512, 1.924, 18.724], [-7.537, 1.924, 18.724], [-6.024, 4.727, 18.738], [-1.5, 5.692, 19.856], [-12.044, 2.86, 19.848], [-4.513, 5.683, 19.873], [-3.003, 2.855, 19.864], [-7.534, 5.684, 19.875], [-6.023, 2.853, 19.884], [-10.545, 5.692, 19.857], [-9.044, 2.856, 19.865], [-4.516, 3.782, 21.139], [-3.006, 0.946, 21.127], [-7.534, 3.782, 21.142], [-6.026, 0.948, 21.133], [-10.544, 3.785, 21.133], [-9.04, 0.946, 21.133], [-1.499, 3.784, 21.129], [-12.043, 0.947, 21.126], [-3.006, 4.716, 22.341], [-1.501, 1.888, 22.336], [-6.025, 4.712, 22.346], [-4.514, 1.884, 22.34], [-9.04, 4.716, 22.346], [-7.535, 1.886, 22.344], [-12.043, 4.717, 22.342], [-10.542, 1.889, 22.34], [-6.028, 2.811, 23.55], [-4.517, 5.651, 23.553], [-9.04, 2.816, 23.561], [-7.535, 5.651, 23.564], [-12.04, 2.818, 23.559], [-10.54, 5.654, 23.571], [-3.006, 2.814, 23.546], [-1.5, 5.652, 23.562], [-4.516, 3.745, 24.805], [-3.004, 0.912, 24.81], [-7.54, 3.748, 24.817], [-6.028, 0.913, 24.809], [-10.541, 3.751, 24.834], [-9.042, 0.916, 24.827], [-1.495, 3.747, 24.817], [-12.04, 0.915, 24.828]]}}], "notes_on_the_results": {"notes": ["in cells 1 and 2 the two interfaces together are rich in the semiconductor's anions, as the search could choose among a face's endings and add atoms; a real contact with fewer to draw on could have another barrier", "the search could add or remove atoms at the chemical potentials given, as if from a reservoir, and the interface energy includes what that gained; had the two crystals been their only source, with pure elements left over or the alloy's proportions shifted, the same cells would give 1.58 J/m², or less if those elements reacted in turn"]}, "run_times": ["structure search with the learned potential PET-MAD, 7 runs (181 to 296 atoms): 572 to 1,280 s each on 16 vCPUs (AMD EPYC, Intel Xeon).", "r²SCAN relaxation in our DFT code (243 atoms): 1,517 s on 60 vCPUs (Intel Xeon).", "r²SCAN single point in our DFT code (243 atoms): 1,170 s on 60 vCPUs (Intel Xeon).", "r²SCAN relaxation in our DFT code (181 atoms): 404 s on 16 vCPUs (Intel Xeon).", "r²SCAN single point in our DFT code (181 atoms): 243 s on 16 vCPUs (AMD EPYC)."]}